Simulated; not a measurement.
{"material": "amorphous Y₀.₇Si₀.₃O₁.₆₅ on GaN", "family": "amorphous insulators on GaN and silicon carbide", "design": {"channel": "GaN", "host": "Y", "guest": "Si", "share": 0.3, "nitrogen": 0}, "what": "one cell of amorphous Y₀.₇Si₀.₃O₁.₆₅", "formula": "Y28O66Si12", "method": "Quenched from the melt with the learned potential PET-MAD, which also gave the vibrations, and relaxed with its cell in r²SCAN (our DFT code). The gap with vibrations is from one snapshot, so its difference from the gap at rest is noisy. A gap is at Γ. It passes over one filled level for every 20 anions, and up to as many empty ones that are spread over fewer than ten atoms. The optical permittivity is from r²SCAN in VASP.", "check_against_measurements": {"summary": "Barriers for holes were compared with 18 photoemission values from three groups, mostly of simple oxides on GaN. A change of insulator within one group's values was 0.63 eV off, against 1.03 eV for predicting no change, but among the metal oxides alone it was hardly better than predicting no change. Barriers for electrons failed the same check (1.6 eV off, no better than no change), and oxynitrides, the interface's own dipole and the other properties are unchecked.", "properties": {"barrier for holes": {"bar": "missed, with an error in a change of 0.63 eV, where 0.5 was allowed and predicting no change gives 1.03", "least_change_taken_as_resolved": "0.65 eV"}}, "failed": {"barrier for electrons": "an error in a change of 1.63 eV, against a bar of 0.50 and 1.60 for predicting no change"}}, "known_limit": "Against 12 measured cases on GaN and SiC, ten of this method's conduction edges were within about 0.8 eV, as often high as low. MgO's was about 3 eV too low, and that of an oxide of Al and Ti 1.5 eV too high. So a change in the barrier for electrons between insulators was no better than predicting none.", "caveats": ["By our own rule, a cell is partly crystallised if its cations' strongest Bragg peak is over half a perfect crystal's. Glassy ones have 0.15 to 0.4 of it, and some lie between.", "The hybrid's gaps of these glasses can miss those of real films by about 2 eV either way. Silica's is 9.9 eV against a measured 8.9 (Afanas'ev and Stesmans, 2000), and MgO's barriers on GaN are 2.3 eV for holes and 0.1 for electrons, against a measured 1.2 and 2.8 (Supardan and colleagues, 2019)."], "quench_ps": 13.8, "partly_crystallised": false, "density_g_cm3": 4.377, "optical_permittivity_zz": 3.344, "gap_ev": {"r2scan": 4.566, "hse06": 5.583, "dielectric_dependent_pbe0": 6.774, "dielectric_dependent_pbe0_with_vibrations": 6.311}, "cations": {"Si": {"anions_around": 4.0, "median_bond_angstrom": 1.628}, "Y": {"anions_around": 6.679, "median_bond_angstrom": 2.311}}, "largest_force_left_ev_angstrom": 0.299, "structure_from_learned_potential": {"lattice_angstrom": [[11.423, 0.0, 0.0], [0.0, 11.423, 0.0], [0.0, 0.0, 11.423]], "sites_fractional": [["O", 0.7347, 0.7096, 0.9798], ["Y", 0.5695, 0.4762, 0.4598], ["O", 0.1711, 0.163, 0.0004], ["O", 0.2871, 0.3174, 0.58], ["Si", 0.1994, 0.0087, 0.3716], ["Si", 0.2277, 0.4166, 0.23], ["Si", 0.6308, 0.4246, 0.7561], ["Y", 0.8392, 0.807, 0.6777], ["Y", 0.6515, 0.8818, 0.9372], ["Y", 0.8944, 0.6258, 0.3854], ["O", 0.2829, 0.3075, 0.8714], ["O", 0.4701, 0.6161, 0.5565], ["O", 0.1367, 0.7823, 0.6532], ["O", 0.6779, 0.4233, 0.6224], ["O", 0.3012, 0.615, 0.819], ["O", 0.9469, 0.07, 0.2065], ["O", 0.4507, 0.8243, 0.8999], ["Y", 0.1453, 0.7802, 0.8449], ["O", 0.9636, 0.7107, 0.7902], ["O", 0.8182, 0.9243, 0.0505], ["O", 0.6931, 0.5327, 0.8301], ["O", 0.9476, 0.9762, 0.6341], ["O", 0.5533, 0.4568, 0.241], ["Y", 0.9588, 0.2204, 0.8036], ["O", 0.6728, 0.093, 0.9398], ["O", 0.6274, 0.2971, 0.8227], ["O", 0.2864, 0.7036, 0.4518], ["O", 0.5082, 0.0585, 0.47], ["O", 0.416, 0.8226, 0.6175], ["O", 0.6771, 0.971, 0.3054], ["O", 0.5099, 0.894, 0.1027], ["O", 0.1205, 0.2026, 0.6969], ["Y", 0.9966, 0.5275, 0.8158], ["Y", 0.2042, 0.7401, 0.2727], ["Y", 0.3789, 0.21, 0.4322], ["Y", 0.0074, 0.4501, 0.0981], ["O", 0.472, 0.1962, 0.9762], ["O", 0.1001, 0.6097, 0.9846], ["O", 0.0731, 0.6659, 0.381], ["Y", 0.9878, 0.2301, 0.3227], ["O", 0.4223, 0.1346, 0.26], ["Y", 0.4778, 0.9634, 0.2835], ["Y", 0.5466, 0.973, 0.6335], ["O", 0.6372, 0.8129, 0.7375], ["O", 0.2155, 0.9613, 0.793], ["O", 0.6641, 0.2275, 0.2052], ["O", 0.9419, 0.5624, 0.5651], ["Y", 0.3167, 0.0979, 0.8752], ["Si", 0.1453, 0.3123, 0.6072], ["O", 0.2873, 0.7709, 0.0677], ["Y", 0.3225, 0.4352, 0.7431], ["Y", 0.4837, 0.6929, 0.7527], ["Si", 0.4127, 0.7369, 0.5019], ["O", 0.2627, 0.0571, 0.4895], ["O", 0.876, 0.5338, 0.9717], ["Y", 0.9198, 0.7355, 0.0845], ["Y", 0.6797, 0.7796, 0.3527], ["O", 0.5021, 0.097, 0.7778], ["Y", 0.1297, 0.0049, 0.1158], ["O", 0.823, 0.9223, 0.8301], ["O", 0.5007, 0.481, 0.7484], ["Y", 0.4796, 0.2748, 0.1567], ["Y", 0.1283, 0.6279, 0.5521], ["O", 0.3129, 0.9812, 0.0233], ["O", 0.0941, 0.9287, 0.424], ["O", 0.2779, 0.9252, 0.2849], ["Y", 0.7977, 0.13, 0.1025], ["Si", 0.7413, 0.5709, 0.9582], ["O", 0.8583, 0.1923, 0.6419], ["O", 0.8151, 0.3222, 0.3925], ["Si", 0.3925, 0.8612, 0.0275], ["O", 0.3323, 0.3486, 0.2899], ["O", 0.9254, 0.0996, 0.9478], ["Y", 0.1416, 0.9696, 0.6202], ["Si", 0.5323, 0.5232, 0.1154], ["Y", 0.7526, 0.4122, 0.2352], ["Si", 0.5733, 0.1739, 0.8798], ["Si", 0.1825, 0.2989, 0.9701], ["Y", 0.866, 0.3835, 0.5718], ["O", 0.5478, 0.2936, 0.4384], ["O", 0.0963, 0.3854, 0.268], ["O", 0.7226, 0.0174, 0.5819], ["O", 0.8909, 0.3862, 0.7602], ["Si", 0.8552, 0.0678, 0.5764], ["O", 0.0263, 0.8915, 0.9615], ["O", 0.1551, 0.1157, 0.2903], ["Y", 0.9231, 0.9212, 0.3273], ["O", 0.4922, 0.7946, 0.399], ["O", 0.8958, 0.5498, 0.2062], ["O", 0.0598, 0.3532, 0.9237], ["O", 0.8794, 0.0888, 0.4364], ["Si", 0.9027, 0.9596, 0.9389], ["O", 0.1368, 0.4472, 0.6738], ["O", 0.8335, 0.769, 0.2473], ["O", 0.4414, 0.4403, 0.0437], ["O", 0.6671, 0.5015, 0.0599], ["Y", 0.3018, 0.5844, 0.0225], ["O", 0.0556, 0.8393, 0.1909], ["O", 0.7054, 0.5748, 0.3806], ["Y", 0.6734, 0.1481, 0.3988], ["O", 0.2155, 0.3829, 0.0823], ["O", 0.0513, 0.3094, 0.5028], ["O", 0.8922, 0.3018, 0.1483], ["O", 0.8221, 0.7938, 0.4787], ["O", 0.4825, 0.6509, 0.1032], ["O", 0.245, 0.5564, 0.2121]]}, "structure_after_r2scan": {"lattice_angstrom": [[11.658, -0.071, 0.177], [-0.071, 11.155, 0.051], [0.177, 0.051, 11.33]], "sites_fractional": [["O", 0.7765, 0.694, 0.9526], ["Y", 0.6028, 0.4939, 0.5187], ["O", 0.1881, 0.1747, 0.9702], ["O", 0.2997, 0.3454, 0.5611], ["Si", 0.2095, 0.0247, 0.3595], ["Si", 0.2257, 0.4204, 0.2391], ["Si", 0.6448, 0.4001, 0.7613], ["Y", 0.8052, 0.7526, 0.6943], ["Y", 0.6416, 0.8567, 0.9571], ["Y", 0.8759, 0.5984, 0.3997], ["O", 0.3025, 0.3827, 0.8805], ["O", 0.4471, 0.6204, 0.5805], ["O", 0.1475, 0.8188, 0.6496], ["O", 0.7073, 0.3761, 0.6347], ["O", 0.2886, 0.635, 0.814], ["O", 0.9345, 0.0543, 0.2169], ["O", 0.3901, 0.8684, 0.8916], ["Y", 0.1334, 0.7864, 0.8339], ["O", 0.9844, 0.682, 0.7473], ["O", 0.8018, 0.906, 0.0531], ["O", 0.7167, 0.5128, 0.8183], ["O", 0.872, 0.8877, 0.5608], ["O", 0.5893, 0.6949, 0.1628], ["Y", 0.0215, 0.1824, 0.8258], ["O", 0.6538, 0.0712, 0.9551], ["O", 0.6327, 0.2838, 0.847], ["O", 0.2735, 0.7036, 0.4661], ["O", 0.5187, 0.0715, 0.4724], ["O", 0.4093, 0.8429, 0.6197], ["O", 0.6763, 0.0214, 0.279], ["O", 0.4902, 0.9073, 0.0933], ["O", 0.1709, 0.2106, 0.6996], ["Y", 0.0019, 0.498, 0.8144], ["Y", 0.1965, 0.7491, 0.2868], ["Y", 0.3974, 0.2323, 0.4314], ["Y", 0.0142, 0.4423, 0.1041], ["O", 0.4554, 0.1926, 0.9775], ["O", 0.0916, 0.6038, 0.9847], ["O", 0.0344, 0.7056, 0.4032], ["Y", 0.9873, 0.2178, 0.3199], ["O", 0.427, 0.1504, 0.2585], ["Y", 0.4865, 0.9768, 0.2854], ["Y", 0.5564, 0.9809, 0.6365], ["O", 0.6225, 0.8251, 0.7542], ["O", 0.1596, 0.9912, 0.8101], ["O", 0.649, 0.2562, 0.1789], ["O", 0.9392, 0.5256, 0.563], ["Y", 0.3182, 0.0648, 0.8762], ["Si", 0.1654, 0.3196, 0.6019], ["O", 0.3084, 0.7499, 0.093], ["Y", 0.3369, 0.47, 0.7097], ["Y", 0.4615, 0.7209, 0.7706], ["Si", 0.3984, 0.7434, 0.5131], ["O", 0.2619, 0.0912, 0.4743], ["O", 0.8772, 0.4854, 0.9711], ["Y", 0.9168, 0.7318, 0.1082], ["Y", 0.6516, 0.7301, 0.3347], ["O", 0.4993, 0.0949, 0.7807], ["Y", 0.0896, 0.0145, 0.0997], ["O", 0.8254, 0.9083, 0.8207], ["O", 0.5234, 0.4589, 0.7265], ["Y", 0.4693, 0.2946, 0.1435], ["Y", 0.0998, 0.6535, 0.5698], ["O", 0.2725, 0.9741, 0.0457], ["O", 0.1033, 0.9505, 0.4262], ["O", 0.294, 0.9249, 0.3016], ["Y", 0.7751, 0.1082, 0.1225], ["Si", 0.7593, 0.5509, 0.9486], ["O", 0.9553, 0.0846, 0.6644], ["O", 0.8249, 0.3268, 0.3909], ["Si", 0.3687, 0.8699, 0.0383], ["O", 0.3377, 0.3685, 0.2943], ["O", 0.9306, 0.0758, 0.9659], ["Y", 0.1371, 0.0076, 0.6153], ["Si", 0.5498, 0.5973, 0.0698], ["Y", 0.7554, 0.4064, 0.2215], ["Si", 0.5652, 0.1598, 0.8916], ["Si", 0.2076, 0.3168, 0.9634], ["Y", 0.8907, 0.3408, 0.5773], ["O", 0.5625, 0.3243, 0.4377], ["O", 0.0981, 0.3754, 0.2743], ["O", 0.7243, 0.0739, 0.6038], ["O", 0.9284, 0.3294, 0.7592], ["Si", 0.856, 0.0316, 0.581], ["O", 0.0028, 0.8589, 0.9649], ["O", 0.1548, 0.1124, 0.2617], ["Y", 0.9363, 0.908, 0.3531], ["O", 0.4854, 0.7938, 0.4072], ["O", 0.9007, 0.5532, 0.2054], ["O", 0.079, 0.3561, 0.9305], ["O", 0.8796, 0.0915, 0.4482], ["Si", 0.8894, 0.9379, 0.9384], ["O", 0.1445, 0.4545, 0.6673], ["O", 0.8272, 0.7672, 0.2853], ["O", 0.4472, 0.5019, 0.0959], ["O", 0.6643, 0.5061, 0.0505], ["Y", 0.2817, 0.5774, 0.0116], ["O", 0.0549, 0.8407, 0.195], ["O", 0.6837, 0.5409, 0.3445], ["Y", 0.6805, 0.1667, 0.4147], ["O", 0.2318, 0.3783, 0.0923], ["O", 0.0686, 0.2877, 0.5084], ["O", 0.8986, 0.2885, 0.1563], ["O", 0.7253, 0.6709, 0.529], ["O", 0.5275, 0.6695, 0.9468], ["O", 0.2171, 0.5631, 0.2151]]}, "run_times": ["r²SCAN and HSE06 on the channel's crystal in our DFT code (4 atoms): 11 s on 16 vCPUs (Intel Xeon).", "melt, quench and vibrations of the glass with PET-MAD, 6 runs (106 atoms): 1,943 to 2,225 s each on 4 vCPUs (AMD EPYC).", "r²SCAN relaxation of the glass in our DFT code, 6 runs (106 atoms): 108 to 1,017 s each on 16 vCPUs (AMD EPYC, Intel Xeon).", "levels of the glass in our DFT code, once with HSE06 and twice with dielectric-dependent PBE0, 6 runs (106 atoms): 289 to 596 s each on 16 vCPUs (AMD EPYC, Intel Xeon).", "melt and quench of the insulator on the channel with PET-MAD, 10 runs (283 atoms): 672 to 2,338 s each on 16 vCPUs (AMD EPYC, Intel Xeon).", "r²SCAN relaxation of the stack in our DFT code, 10 runs (373 atoms): 312 to 608 s each on 16 vCPUs (AMD EPYC, Intel Xeon)."]}